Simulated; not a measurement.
{"formula": "C14H13NO6", "space_group": "P-1", "property": "electric field gradients and quadrupole couplings", "method": {"name": "r²SCAN+rVV10", "program": "dft", "known_error": "In our tests on 74 crystals, 83 quadrupole couplings of various elements lay typically 10% from the measured ones, and within 25% four times in five, though small ones can be far off."}, "notes": ["The gradients are for atoms at rest. Vzz is the tensor's principal value of largest size. A coupling is the size of eQVzz/h, for the isotope's tabulated quadrupole moment Q (Stone, IAEA, INDC(NDS)-0833, 2021). A site's number counts its element's sites in the structure's order.", "Our tests had no ²H, and no ¹⁴N in a molecule. Where water or a CH₃, NH₃ or NH₄ group turns, a measured coupling is an average, and can be far smaller."], "caution": "Some of these results are doubtful; see the notes after them.", "values": {"sites": {"C1": {"Vzz_1e21_V_per_m2": 2.98, "asymmetry": 0.13}, "C2": {"Vzz_1e21_V_per_m2": -3.5, "asymmetry": 0.86}, "C3": {"Vzz_1e21_V_per_m2": -3.48, "asymmetry": 0.86}, "C4": {"Vzz_1e21_V_per_m2": 3.35, "asymmetry": 0.41}, "C5": {"Vzz_1e21_V_per_m2": 3.41, "asymmetry": 0.18}, "C6": {"Vzz_1e21_V_per_m2": 3.1, "asymmetry": 0.98}, "C7": {"Vzz_1e21_V_per_m2": 5.26, "asymmetry": 0.08}, "C8": {"Vzz_1e21_V_per_m2": 3.57, "asymmetry": 0.34}, "C9": {"Vzz_1e21_V_per_m2": 2.06, "asymmetry": 0.08}, "C10": {"Vzz_1e21_V_per_m2": -3.23, "asymmetry": 0.17}, "C11": {"Vzz_1e21_V_per_m2": 1.43, "asymmetry": 0.44}, "C12": {"Vzz_1e21_V_per_m2": 2.57, "asymmetry": 0.14}, "C13": {"Vzz_1e21_V_per_m2": -3.16, "asymmetry": 0.09}, "C14": {"Vzz_1e21_V_per_m2": 1.98, "asymmetry": 0.31}, "H1": {"Vzz_1e21_V_per_m2": 2.92, "asymmetry": 0.05, "isotope": "2H", "quadrupole_coupling_size_MHz": 0.202, "highest_NQR_line_MHz": 0.154}, "H2": {"Vzz_1e21_V_per_m2": 1.33, "asymmetry": 0.26, "isotope": "2H", "quadrupole_coupling_size_MHz": 0.092, "highest_NQR_line_MHz": 0.075}, "H3": {"Vzz_1e21_V_per_m2": 2.64, "asymmetry": 0.06, "isotope": "2H", "quadrupole_coupling_size_MHz": 0.182, "highest_NQR_line_MHz": 0.139}, "H4": {"Vzz_1e21_V_per_m2": 2.74, "asymmetry": 0.1, "isotope": "2H", "quadrupole_coupling_size_MHz": 0.19, "highest_NQR_line_MHz": 0.147}, "H5": {"Vzz_1e21_V_per_m2": 2.79, "asymmetry": 0.11, "isotope": "2H", "quadrupole_coupling_size_MHz": 0.193, "highest_NQR_line_MHz": 0.15}, "H6": {"Vzz_1e21_V_per_m2": 2.75, "asymmetry": 0.07, "isotope": "2H", "quadrupole_coupling_size_MHz": 0.19, "highest_NQR_line_MHz": 0.146}, "H7": {"Vzz_1e21_V_per_m2": 2.93, "asymmetry": 0.06, "isotope": "2H", "quadrupole_coupling_size_MHz": 0.203, "highest_NQR_line_MHz": 0.155}, "H8": {"Vzz_1e21_V_per_m2": 3.45, "asymmetry": 0.16, "isotope": "2H", "quadrupole_coupling_size_MHz": 0.239, "highest_NQR_line_MHz": 0.189}, "H9": {"Vzz_1e21_V_per_m2": 2.84, "asymmetry": 0.04, "isotope": "2H", "quadrupole_coupling_size_MHz": 0.196, "highest_NQR_line_MHz": 0.149}, "H10": {"Vzz_1e21_V_per_m2": 2.7, "asymmetry": 0.09, "isotope": "2H", "quadrupole_coupling_size_MHz": 0.186, "highest_NQR_line_MHz": 0.144}, "H11": {"Vzz_1e21_V_per_m2": 2.92, "asymmetry": 0.08, "isotope": "2H", "quadrupole_coupling_size_MHz": 0.202, "highest_NQR_line_MHz": 0.155}, "H12": {"Vzz_1e21_V_per_m2": 2.46, "asymmetry": 0.18, "isotope": "2H", "quadrupole_coupling_size_MHz": 0.17, "highest_NQR_line_MHz": 0.135}, "H13": {"Vzz_1e21_V_per_m2": 2.82, "asymmetry": 0.06, "isotope": "2H", "quadrupole_coupling_size_MHz": 0.195, "highest_NQR_line_MHz": 0.149}, "O1": {"Vzz_1e21_V_per_m2": -10.6, "asymmetry": 0.97, "isotope": "17O", "quadrupole_coupling_size_MHz": 6.59, "highest_NQR_line_MHz": 1.75}, "O2": {"Vzz_1e21_V_per_m2": 15.1, "asymmetry": 0.33, "isotope": "17O", "quadrupole_coupling_size_MHz": 9.35, "highest_NQR_line_MHz": 2.75}, "O3": {"Vzz_1e21_V_per_m2": 15.2, "asymmetry": 0.74, "isotope": "17O", "quadrupole_coupling_size_MHz": 9.42, "highest_NQR_line_MHz": 2.6}, "O4": {"Vzz_1e21_V_per_m2": -15.1, "asymmetry": 0.06, "isotope": "17O", "quadrupole_coupling_size_MHz": 9.37, "highest_NQR_line_MHz": 2.81}, "O5": {"Vzz_1e21_V_per_m2": -12.3, "asymmetry": 0.55, "isotope": "17O", "quadrupole_coupling_size_MHz": 7.61, "highest_NQR_line_MHz": 2.17}, "O6": {"Vzz_1e21_V_per_m2": 13.9, "asymmetry": 0.62, "isotope": "17O", "quadrupole_coupling_size_MHz": 8.58, "highest_NQR_line_MHz": 2.42}, "N": {"Vzz_1e21_V_per_m2": -2.74, "asymmetry": 0.63, "Vzz_axis": "towards a neighbouring H", "isotope": "14N", "quadrupole_coupling_size_MHz": 1.35, "highest_NQR_line_MHz": 1.23}}}, "structure": {"cell": {"a": 6.798, "b": 8.799, "c": 11.302, "alpha": 103.24, "beta": 97.38, "gamma": 110.53}, "sites": [["C", "2i", -0.0068, 0.357, 0.3301], ["C", "2i", 0.0629, 0.5152, 0.3116], ["C", "2i", 0.1477, 0.5993, 0.894], ["C", "2i", 0.1489, 0.783, 0.7682], ["C", "2i", 0.22, 0.7607, 0.8816], ["C", "2i", 0.2302, 0.959, 0.7569], ["C", "2i", 0.2249, 0.1294, 0.6264], ["C", "2i", 0.247, 0.9554, 0.2578], ["C", "2i", 0.2532, 0.1527, 0.1285], ["C", "2i", 0.3188, 0.3137, 0.1134], ["C", "2i", 0.3229, 0.1285, 0.242], ["C", "2i", 0.458, 0.4536, 0.2134], ["C", "2i", 0.465, 0.2697, 0.3416], ["C", "2i", 0.4712, 0.568, 0.6738], ["H", "2i", 0.0493, 0.3425, 0.419], ["H", "2i", 0.0461, 0.659, 0.1905], ["H", "2i", 0.1764, 0.6301, 0.3819], ["H", "2i", 0.1677, 0.2109, 0.6882], ["H", "2i", 0.1574, 0.1097, 0.5291], ["H", "2i", 0.2, 0.5702, 0.9774], ["H", "2i", 0.1489, 0.0425, 0.0516], ["H", "2i", 0.1386, 0.2445, 0.947], ["H", "2i", 0.3321, 0.8667, 0.9587], ["H", "2i", 0.4003, 0.1815, 0.6456], ["H", "2i", 0.3666, 0.4598, 0.5953], ["H", "2i", 0.4805, 0.1265, 0.4394], ["H", "2i", 0.507, 0.5782, 0.1993], ["O", "2i", 0.1061, 0.8336, 0.1682], ["O", "2i", 0.1487, 0.9635, 0.6448], ["O", "2i", 0.2526, 0.3456, 0.0072], ["O", "2i", 0.3552, 0.0819, 0.8406], ["O", "2i", 0.3227, 0.9361, 0.3585], ["O", "2i", 0.4556, 0.7476, 0.549], ["N", "2i", -0.0086, 0.5326, 0.2013]], "relaxed_in": "r²SCAN+rVV10", "starting_structure": "a measured one from the Crystallography Open Database"}, "ground_state": {"method": "r²SCAN+rVV10", "program": "dft", "energy_above_hull_meV_per_atom": 211, "magnetic_order": "none"}, "notes_on_the_results": {"notes": ["By Löwdin's projections, N's p orbital along the axis of Vzz holds 1.38 electrons, and the two across it 1.26 each on average. These counts move charge from anions to cations, so they compare only between sites with like neighbours, and to about 0.03 electron. In our tests an imbalance of under 0.2 electron followed the gradient poorly.", "Where the asymmetry is near 1, Vzz's sign and axis say little.", "The remaining notes are on the crystal's structure and ground state.", "Its volume ends 10% smaller than in the measured structure from which it began. The calculation leaves out thermal and zero-point expansion.", "In our tests on crystals of molecules, so narrow a gap in r²SCAN+rVV10 was typically 25 to 40% narrower than HSE06's, which may itself be too narrow."]}, "run_times": {"this_property": ["r²SCAN+rVV10 single point with electric field gradients (68 atoms, 72 k-points): 31 s on 16 vCPUs (AMD EPYC).", "r²SCAN+rVV10 single point (68 atoms, 72 k-points): 43 s on 16 vCPUs (AMD EPYC).", "Together these used 20 vCPU-minutes."]}}